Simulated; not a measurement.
{"material": "amorphous Si₆₆B₂₉Al₅ oxide", "family": "silicate glasses and oxynitrides", "design": {"base": "Si", "second": "B", "second_percent": 29, "third": "Al", "third_percent": 5, "fourth": null, "fourth_percent": 0, "nitrogen": 0}, "nominal_atomic_percent": {"Al": 1.77, "B": 10.25, "O": 64.66, "Si": 23.32}, "method": "One cell of this glass, which learned potentials quenched from the melt and DFT then relaxed. One cell's values scatter about the glass's. Springs kept the hot anions from pairing. So fast a quench leaves more disorder than a real glass has, and the composition may really crystallise or unmix. VASP then calculated the cells in r²SCAN+rVV10 at one k-point, without spin. A cell counts as relaxed if no force is over 0.15 eV/Å. A learned potential proposes how the ions follow a strain or a field, and directions in which it slides are pinned. That can leave one cell's modulus a fifth too high. The moduli are Voigt's averages, an upper bound. Neighbours are counted within 1.32 times the cation's usual distance to its three nearest anions, and their means are over the cations. The mean bond length averages each kind of bond's median. The formation energy is from the elements' crystals and molecules, whose runs had their own cutoff and k-meshes, with no correction. The electrons' responses are plain r²SCAN's. The spectrum is of independent electrons on a finer mesh, with the empty bands raised by HSE06's shift. Tauc's line is fitted where α is 30,000 to 200,000 per cm, and no gap is given where it ends well below the cells' lowest transitions. The index is at 633 nm, from ε∞ in a finite field, with that spectrum's dispersion.", "check_against_measurements": {"summary": "Against measurements on dense films and bulk glasses of oxides and oxynitrides, this method's mean error, and its root-mean-square error in a change, were: density 1% low and 5% (45 cases); Young's modulus 18% low and 21% (29 cases); index 1% high and 3% (34 cases); dielectric constant κ 3% low and 37% (76 cases); Tauc gap 13% low and 23% (31 cases, and 1 with no value). Over amorphous materials of all sorts, they were 1% high and 2% for 50 bond lengths, and 1% high and 13% for 53 coordination numbers. No formation energy or thermal conductivity was compared.", "properties": {"density": {"bar": "met", "least_change_taken_as_resolved": "12%"}, "Young's modulus": {"bar": "missed, with an error in a change of 21% (23% among films), against a bar of 11% and 64% for predicting no change", "least_change_taken_as_resolved": "26%"}, "refractive index": {"bar": "missed, with an error in a change of 4.1% among films, against a bar of 3.5% and 19% for predicting no change", "least_change_taken_as_resolved": "7%"}, "dielectric constant κ": {"bar": "missed, with an error in a change of 37% (45% among films), against a bar of 15% and 90% for predicting no change", "least_change_taken_as_resolved": "57%"}, "Tauc gap": {"bar": "missed, with an error in a change of 23%, against a bar of 9% and 39% for predicting no change", "least_change_taken_as_resolved": "26%"}, "mean bond length": {"bar": "missed, with an error in a change of 2.7% among films, against a bar of 2% and 22% for predicting no change", "least_change_taken_as_resolved": "4%"}, "mean coordination number": {"bar": "missed, with an error in a change of 13% (15% among films), against a bar of 10% and 69% for predicting no change", "least_change_taken_as_resolved": "17%"}}}, "atoms_in_the_cell": {"Al": 1, "B": 11, "O": 66, "Si": 24}, "density_g_per_cm3": 2.211, "youngs_modulus_gpa": 50.012, "mean_coordination": 3.694, "mean_bond_length_angstrom": 1.563, "formation_energy_ev_per_atom": -2.829, "static_dielectric_constant": 3.838, "refractive_index": 1.483, "tauc_gap_ev": 7.902, "bulk_modulus_gpa": 31.663, "shear_modulus_gpa": 20.219, "electronic_dielectric_constant": 2.175, "hse06_gap_between_levels_at_gamma_ev": 6.412, "failures": [], "structure_from_the_learned_potential": {"cubic_cell_side_angstrom": 11.255, "positions_angstrom": {"Al": [[0.429, 8.408, 2.573]], "B": [[10.858, 5.417, 6.819], [7.946, 7.939, 3.676], [3.195, 9.228, 5.208], [7.856, 9.371, 9.027], [1.472, 9.691, 0.412], [5.669, 10.451, 8.797], [8.83, 6.694, 5.659], [6.736, 7.811, 6.281], [2.669, 7.344, 3.687], [4.362, 3.686, 10.66], [8.104, 4.669, 8.853]], "O": [[6.856, 6.462, 0.171], [6.501, 0.747, 0.182], [10.981, 8.752, 6.686], [5.041, 3.004, 9.699], [7.224, 4.968, 2.293], [3.207, 4.683, 8.027], [10.953, 1.554, 2.46], [11.031, 9.103, 4.004], [2.575, 5.792, 1.141], [4.727, 10.177, 0.956], [7.415, 8.242, 9.648], [1.939, 9.632, 5.419], [2.141, 6.748, 9.28], [8.993, 3.637, 8.63], [8.827, 2.982, 2.816], [9.858, 5.878, 6.017], [11.027, 11.141, 5.735], [8.756, 1.354, 9.994], [0.768, 1.869, 7.148], [2.496, 9.796, 10.923], [4.992, 6.354, 1.864], [0.483, 9.584, 1.165], [0.317, 4.343, 6.373], [4.744, 9.853, 9.612], [4.371, 5.196, 5.645], [7.744, 3.099, 0.45], [0.723, 2.424, 4.571], [7.923, 7.173, 6.567], [0.097, 6.035, 10.71], [6.592, 10.869, 2.608], [4.285, 9.963, 5.483], [4.559, 6.954, 7.742], [4.779, 1.398, 2.063], [7.016, 1.975, 8.204], [6.587, 11.184, 5.227], [1.047, 4.028, 2.521], [7.015, 10.447, 9.021], [6.563, 9.08, 6.755], [8.768, 0.509, 3.826], [2.696, 3.168, 5.929], [3.642, 3.854, 2.669], [7.222, 7.64, 2.553], [9.573, 4.918, 1.074], [11.169, 5.98, 8.024], [2.561, 6.778, 6.566], [4.066, 7.736, 11.145], [6.786, 4.56, 8.509], [8.843, 0.821, 1.258], [2.145, 8.213, 2.831], [2.225, 1.722, 2.305], [11.016, 6.955, 1.974], [0.053, 10.794, 8.306], [7.983, 9.23, 4.139], [2.476, 6.0, 3.726], [3.598, 2.92, 0.261], [5.212, 11.038, 7.642], [0.051, 8.294, 9.29], [9.257, 7.392, 0.11], [9.087, 9.469, 8.472], [9.493, 1.288, 7.447], [5.76, 7.267, 5.513], [4.466, 5.06, 10.773], [8.546, 5.809, 9.443], [5.042, 3.091, 7.049], [8.651, 6.962, 4.319], [3.504, 7.9, 4.701]], "Si": [[10.336, 6.308, 0.696], [8.367, 4.02, 1.659], [10.663, 9.293, 8.197], [7.942, 1.506, 0.117], [7.492, 10.765, 3.942], [4.125, 9.332, 10.981], [8.593, 2.047, 8.537], [4.019, 6.24, 0.553], [3.066, 6.314, 8.043], [8.012, 6.975, 10.426], [2.408, 4.929, 2.514], [5.945, 3.17, 8.366], [0.506, 6.725, 9.317], [9.362, 1.453, 2.651], [10.964, 0.659, 7.164], [3.592, 2.461, 1.819], [0.288, 9.628, 5.414], [6.607, 6.365, 1.773], [3.82, 4.05, 6.638], [1.105, 2.992, 6.028], [5.663, 10.343, 6.253], [0.926, 2.45, 2.979], [5.647, 0.177, 1.446], [4.255, 6.78, 6.044]]}}, "structure_relaxed_by_dft": {"cubic_cell_side_angstrom": 11.21, "positions_angstrom": {"Al": [[0.412, 8.372, 2.551]], "B": [[10.837, 5.392, 6.794], [7.902, 7.895, 3.665], [3.19, 9.199, 5.181], [7.827, 9.358, 9.001], [1.427, 9.663, 0.386], [5.653, 10.45, 8.796], [8.807, 6.66, 5.638], [6.733, 7.808, 6.287], [2.652, 7.329, 3.653], [4.333, 3.656, 10.596], [8.072, 4.658, 8.803]], "O": [[6.817, 6.423, 0.166], [6.458, 0.715, 0.178], [10.948, 8.703, 6.666], [4.997, 2.977, 9.62], [7.167, 4.932, 2.292], [3.199, 4.662, 7.943], [10.912, 1.516, 2.427], [10.966, 9.056, 3.981], [2.531, 5.766, 1.121], [4.672, 10.135, 0.992], [7.371, 8.228, 9.61], [1.93, 9.593, 5.376], [2.158, 6.704, 9.26], [8.965, 3.625, 8.595], [8.786, 2.95, 2.809], [9.831, 5.843, 5.996], [10.986, 11.092, 5.712], [8.728, 1.338, 9.952], [0.807, 1.857, 7.128], [2.466, 9.778, 10.877], [4.942, 6.316, 1.853], [0.44, 9.531, 1.136], [0.354, 4.326, 6.356], [4.739, 9.829, 9.603], [4.355, 5.205, 5.575], [7.686, 3.067, 0.448], [0.684, 2.396, 4.553], [7.925, 7.175, 6.554], [0.097, 5.991, 10.674], [6.568, 10.814, 2.62], [4.273, 9.927, 5.494], [4.582, 6.918, 7.716], [4.785, 1.408, 2.086], [6.998, 1.963, 8.151], [6.569, 11.158, 5.235], [1.02, 3.998, 2.505], [7.004, 10.45, 9.011], [6.532, 9.064, 6.788], [8.752, 0.486, 3.83], [2.702, 3.155, 5.833], [3.618, 3.853, 2.663], [7.172, 7.608, 2.542], [9.515, 4.881, 1.061], [11.139, 5.958, 7.999], [2.57, 6.808, 6.548], [4.028, 7.709, 11.094], [6.752, 4.543, 8.458], [8.794, 0.791, 1.255], [2.136, 8.203, 2.793], [2.228, 1.7, 2.314], [10.968, 6.903, 1.982], [0.083, 10.748, 8.284], [7.937, 9.176, 4.153], [2.425, 5.99, 3.709], [3.593, 2.885, 0.26], [5.183, 11.039, 7.643], [0.077, 8.264, 9.274], [9.212, 7.364, 0.115], [9.061, 9.437, 8.442], [9.479, 1.286, 7.41], [5.766, 7.272, 5.495], [4.424, 5.034, 10.704], [8.509, 5.804, 9.386], [5.044, 3.08, 6.963], [8.61, 6.912, 4.298], [3.512, 7.879, 4.655]], "Si": [[10.283, 6.269, 0.699], [8.311, 3.987, 1.656], [10.632, 9.253, 8.174], [7.897, 1.477, 0.111], [7.465, 10.714, 3.953], [4.09, 9.305, 10.951], [8.572, 2.035, 8.498], [3.978, 6.21, 0.534], [3.082, 6.295, 8.012], [7.965, 6.956, 10.378], [2.369, 4.913, 2.501], [5.918, 3.15, 8.301], [0.522, 6.69, 9.293], [9.324, 1.423, 2.642], [10.947, 0.655, 7.14], [3.587, 2.452, 1.825], [0.283, 9.579, 5.386], [6.557, 6.331, 1.766], [3.821, 4.036, 6.552], [1.116, 2.973, 5.992], [5.641, 10.328, 6.264], [0.914, 2.421, 2.965], [5.62, 0.167, 1.462], [4.259, 6.783, 6.007]]}}, "run_times": ["melt and quench on the learned potential PET-MAD-S 1.6 (with VASP's single points, to correct its pressure), 4 runs (99 to 102 atoms): 5,881 to 7,970 s each on 4 vCPUs (AMD EPYC).", "r²SCAN+rVV10 relaxation in VASP, 6 runs (99 to 102 atoms): 185 to 566 s each on 16 vCPUs (AMD EPYC, Intel Xeon).", "r²SCAN response to a field in VASP, 4 runs (99 to 102 atoms): 909 to 1,638 s each on 16 vCPUs (AMD EPYC, Intel Xeon).", "r²SCAN+rVV10 force constants in VASP, 4 runs (99 to 102 atoms): 393 to 740 s each on 16 vCPUs (AMD EPYC, Intel Xeon).", "r²SCAN+rVV10 elastic constants in VASP, 6 runs (99 to 102 atoms): 566 to 1,283 s each on 16 vCPUs (AMD EPYC, Intel Xeon).", "HSE06 levels in VASP, 4 runs (99 to 102 atoms): 148 to 385 s each on 16 vCPUs (AMD EPYC, Intel Xeon).", "r²SCAN optical spectrum in VASP, 4 runs (99 to 102 atoms): 466 to 612 s each on 16 vCPUs (AMD EPYC).", "melt and quench on the learned potential PET-MAD-S 1.6, 2 runs (99 atoms): 4,482 to 7,156 s each on 4 vCPUs (AMD EPYC).", "r²SCAN response to a field in VASP (again, by damped steps, as the Born charges had missed their sum rule), 2 runs (99 to 102 atoms): 1,038 to 1,819 s each on 16 vCPUs (AMD EPYC, Intel Xeon)."]}